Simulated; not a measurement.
{"formula": "RbTlIrF6", "space_group": "P-31c", "property": "orbital make-up of the electronic states", "method": {"name": "r²SCAN, with Löwdin's projections of the states", "program": "our DFT code", "known_error": "In our tests on 61 crystals, our DFT code and VASP agreed within 0.05 eV on a centre and 1 point on a share nine times in ten, but another choice of orbitals often changes a share by 10 to 60% of itself, and typically moves a centre by 0.1 eV, or by 0.3 for an early metal's d and 0.7 for a metal's p."}, "notes": ["Our DFT code projects the states on free atoms' orbitals, made orthogonal by Löwdin's method, and our own script averages over energy, so counts and shares are approximate.", "A shell's centre is the mean energy of the middle 80% of its filled states, over all its element's atoms, and its marks are the means around their 10% and 90% points. Its count includes its share of the bonds, so a formally empty shell has one too.", "What a shell has below the lowest energy that is counted, as in the 2s bands of N, O and F, is left out, so its count can be short.", "Energies are from the valence-band top, and states are counted down to −12 eV, or −17 for Rb 4p and Tl 6s. A shell may have gaps between its marks, so its centre is a mean and needn't be a level. Weight in a distant band can pull a mark far out, and the centre too.", "The shares of the highest filled and the lowest empty state are means over any states that are degenerate with them. Those within 0.3 eV can differ, since a flatter band nearby can outweigh that state.", "The rest of the states lies in shells that aren't named, such as most elements' outer s, or in no orbital, as between the atoms. Most metals' empty p shells aren't projected on, so their neighbours' counts and shares take in part of that weight.", "These states are calculated without spin–orbit coupling, which would split Ir 5d, Rb 4p and Tl 6p.", "The remaining notes are on the crystal's structure and ground state.", "With spin–orbit coupling a gap in r²SCAN is usually too narrow, so it needn't be nearer the real one than the gap without.", "The magnetic orders were compared without spin–orbit coupling, which is strong on Ir, and can change which is lowest.", "r²SCAN can choose the wrong magnetic order, or give one to a crystal that really has none."], "caution": "The crystal's structure or ground state is in some doubt; see the notes after the results.", "structure": {"cell": {"a": 6.789, "c": 8.007}, "sites": [["Rb", "2c", "1/3", "2/3", 0.25], ["Tl", "2b", 0, 0, 0], ["Ir", "2d", "2/3", "1/3", 0.25], ["F", "12i", 0.0974, 0.4235, 0.6163]], "relaxed_in": "r²SCAN", "starting_structure": "a calculated one from the Alexandria database"}, "values": {"filled_shells": {"Rb 4p": {"electrons_per_atom": 6.0, "centre_eV": -9.44, "lower_mark_eV": -9.5, "upper_mark_eV": -9.2}, "Tl 6s": {"electrons_per_atom": 1.9, "centre_eV": -3.49, "lower_mark_eV": -6.4, "upper_mark_eV": -2.2}, "Tl 6p": {"electrons_per_atom": 0.4, "centre_eV": -4.74, "lower_mark_eV": -7.7, "upper_mark_eV": -1.4}, "Ir 5d": {"electrons_per_atom": 6.5, "centre_eV": -3.24, "lower_mark_eV": -7.1, "upper_mark_eV": -0.1}, "F 2p": {"electrons_per_atom": 5.6, "centre_eV": -4.53, "lower_mark_eV": -6.7, "upper_mark_eV": -2.7}}, "shares_within_0.3_eV_of_the_valence_band_top_percent": {"Ir 5d": 66, "F 2p": 32, "Tl 6p": 1, "Tl 6s": 1, "the rest": 1}, "shares_within_0.3_eV_of_the_conduction_band_bottom_percent": {"Ir 5d": 71, "F 2p": 27, "Tl 6p": 1, "the rest": 1}, "shares_of_the_highest_filled_state_percent": {"Ir 5d": 63, "F 2p": 33, "Tl 6s": 2, "the rest": 1}, "shares_of_the_lowest_empty_state_percent": {"Ir 5d": 71, "F 2p": 26, "Tl 6p": 2, "the rest": 1}}, "ground_state": {"method": "r²SCAN", "program": "our DFT code", "energy_above_hull_meV_per_atom": 44, "magnetic_order": "antiferromagnetic", "kind_of_order_is_decided_in_this_method": false}, "notes_on_the_results": {"notes": ["The highest energy at which Rb 4p holds most of the states is −9.36 eV, and the next band begins 1.85 eV above that.", "The remaining notes are on the crystal's structure and ground state.", "The magnetic order is undecided, since the lowest states are too close to rank with confidence.", "A distortion to a lower symmetry strains the crystal by up to 0.7% and shifts atoms by up to 0.06 Å, which is averaged out in the structure that is given.", "Without a U, the gap in r²SCAN of a compound with moments on an open d shell can be several times too narrow."]}, "run_times": {"this_property": ["Our DFT code, r²SCAN single point with density of states (36 atoms, 60 k-points, 280-point k-mesh for the density of states, spin-polarised): 15 min on 16 vCPUs (Intel Xeon)."]}}